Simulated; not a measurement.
{"material": "amorphous Si₉₃H₇ at 2.303 g/cm³", "nominal_atomic_percent": {"H": 7.0, "Si": 93.0}, "how_its_cells_were_made": "Learned potentials (NEPs) cooled 6 melts of about 105 atoms (starting temperature 2000 to 2300 K) at 4.8 to 320 K/ps, at the stated density. Of several coolings of each, the amorphous one of lowest energy was annealed by the learned potential PET-MAD. The amorphous ones were 5 from NEP89 and 1 from the NEP fitted to PBEsol. VASP, in r²SCAN+rVV10 without spin, then relaxed each glass's atoms at 0 K. Springs hindered gas molecules from forming while it was hot. The density is an input. So fast a quench leaves far more dangling bonds than a real film has, and the composition may really crystallise or unmix.", "cell": "Number 1 of 6. One cell's values scatter about the glass's.", "atoms_in_the_cell": {"H": 8, "Si": 99}, "structure": {"method": "A learned potential's quench, last relaxed in r²SCAN+rVV10 by our DFT code.", "cubic_cell_side_angstrom": 12.621, "positions_angstrom": {"H": [[0.04, 8.61, 0.41], [12.07, 5.35, 8.05], [12.09, 1.88, 0.33], [9.05, 11.72, 5.06], [7.01, 11.22, 6.32], [6.5, 3.04, 8.21], [9.18, 1.85, 6.9], [2.82, 0.31, 9.57]], "Si": [[1.11, 10.21, 4.96], [12.41, 12.07, 4.55], [1.38, 0.98, 5.39], [2.46, 7.16, 4.22], [2.66, 11.39, 12.33], [5.3, 1.28, 6.2], [9.61, 8.19, 2.6], [4.85, 7.07, 4.06], [11.43, 8.77, 10.19], [2.26, 9.83, 8.82], [4.63, 9.28, 7.25], [7.7, 9.42, 11.19], [11.81, 7.31, 2.89], [3.45, 10.42, 5.38], [12.14, 9.7, 12.16], [7.11, 2.79, 2.79], [9.07, 10.49, 1.93], [6.68, 9.75, 6.33], [12.52, 3.05, 10.12], [4.86, 7.02, 1.72], [4.97, 6.89, 7.35], [3.31, 11.95, 8.56], [1.07, 1.64, 1.76], [8.23, 9.08, 8.0], [5.72, 1.77, 8.49], [11.23, 2.04, 11.73], [1.05, 8.75, 3.15], [2.6, 1.3, 3.46], [2.71, 3.82, 7.35], [12.12, 5.68, 1.14], [3.79, 2.92, 9.24], [9.81, 5.89, 10.33], [11.99, 0.07, 2.27], [0.85, 9.33, 7.06], [6.14, 6.14, 9.27], [6.26, 7.63, 11.05], [3.3, 12.59, 6.33], [4.16, 10.48, 3.1], [12.37, 12.14, 9.57], [4.05, 8.28, 11.26], [2.12, 2.64, 10.87], [6.52, 0.88, 4.13], [2.53, 1.09, 12.6], [5.26, 3.27, 1.5], [6.6, 6.34, 0.33], [6.58, 8.74, 4.26], [3.53, 3.36, 3.69], [12.17, 1.57, 8.35], [10.47, 11.74, 5.94], [0.13, 3.8, 2.39], [11.81, 10.19, 8.41], [10.16, 7.43, 6.28], [7.99, 5.41, 5.16], [8.36, 1.68, 1.17], [8.57, 12.23, 3.61], [9.44, 5.15, 6.99], [10.02, 0.81, 7.59], [8.57, 7.6, 4.6], [7.5, 10.79, 9.34], [10.63, 12.5, 11.15], [10.16, 9.68, 6.96], [8.16, 4.83, 9.05], [9.25, 8.11, 9.97], [6.79, 0.27, 12.56], [3.54, 4.9, 1.52], [1.27, 7.16, 6.25], [4.51, 3.49, 5.77], [11.93, 6.39, 5.16], [10.92, 11.32, 0.64], [1.15, 10.7, 10.76], [2.79, 6.14, 7.71], [1.25, 6.45, 12.45], [2.69, 4.68, 11.93], [0.63, 2.8, 6.64], [9.41, 3.21, 12.39], [2.97, 7.87, 0.63], [7.1, 10.58, 0.52], [2.6, 7.62, 9.53], [4.58, 4.75, 10.47], [8.92, 12.61, 9.54], [6.14, 4.21, 12.13], [5.71, 5.51, 5.58], [7.8, 3.27, 10.77], [0.49, 7.13, 10.36], [10.04, 1.23, 2.81], [8.59, 6.33, 1.52], [1.99, 5.0, 3.3], [11.97, 5.28, 9.54], [4.57, 0.12, 2.92], [4.74, 1.12, 0.82], [10.69, 3.37, 3.63], [4.71, 10.51, 11.49], [5.91, 9.31, 2.1], [11.36, 4.14, 5.79], [2.4, 9.93, 1.6], [5.16, 10.75, 9.17], [7.08, 1.12, 10.33], [8.65, 4.52, 3.14], [10.07, 5.42, 0.01]]}}, "density": {"method": "It's an input.", "g_per_cm3": 2.3}, "pressure": {"method": "The static pressure at that density, in r²SCAN+rVV10 by our DFT code.", "known_error": "It was within 1.5 GPa of VASP's in 19 films. It depends on the quench, and isn't a prediction of a deposited film's stress.", "gpa": 1.1}, "thermal_conductivity": {"method": "Calculated by the harmonic theory of Allen and Feldman, in r²SCAN+rVV10 without spin, by our plane-wave PAW DFT code. That relaxed the cell's atoms again at its volume, to 0.003 eV/Å, and found its force constants by perturbation theory, at 500 eV and the k-point (¼, ¼, ¼). They were interpolated to 4×4×4 wavevectors, with the long-ranged forces of the Born charges. A mode's diffusivity sums its couplings to the others by the heat flux, and we gave that sum's delta function a Gaussian's standard deviation of 1.1 meV, which is four spacings of the lower half of the modes. The modes have Bose–Einstein statistics, and the structure is frozen at every temperature. Anharmonicity, the long free paths of sound waves, any electrons' heat and a film's interfaces are left out.", "known_error": "It failed its check, and can read far too low. For 17 films of silicon nitride, silicon and carbon at room temperature, it gave a median 0.7 of the measured value, and 0.4 to 1.0 for eight in ten. It told them apart no better than one constant does. Hydrogenated silicon came out at a third of the measured value, and a bulk diamond-like carbon at under a tenth. Three carbon films read 0.8 to 1.5 at room temperature, and 0.4 to 0.9 at 100 K.", "cautions": ["Some of these results are doubtful; see the notes after them."], "at_300_k_w_per_m_k": 0.706, "along_x_y_and_z_at_300_k_w_per_m_k": [0.735, 0.653, 0.73], "by_temperature_w_per_m_k": {"100 K": 0.428, "150 K": 0.559, "200 K": 0.634, "250 K": 0.678, "300 K": 0.706, "400 K": 0.737, "500 K": 0.752, "600 K": 0.761}, "notes_on_the_results": {"cautions": ["In this cell, halving or doubling the Gaussian changes the value at 300 K by 12%.", "In this cell, halving or doubling the Gaussian changes the value at 100 K by 18%."]}}, "dielectric_response": {"method": "Perturbation theory in r²SCAN+rVV10 by our DFT code, on a shifted 2×2×2 mesh, with the ions' part from the harmonic modes at Γ. One soft mode can dominate that part in a cell.", "known_error": "These weren't checked against measurements, and defect levels in a quenched cell's gap can inflate them. In 16 cells the electronic constant was a median 7% above that of a method in VASP, and the static one 11%.", "electronic_dielectric_constant": 19.7, "static_dielectric_constant": 21.5, "mean_born_charges_e": {"H": -0.87, "Si": 0.07}}, "run_times": ["r²SCAN+rVV10 relaxation, perturbation theory with a field and Allen–Feldman sums in our DFT code (107 atoms): 3,476 s on 16 vCPUs (Intel Xeon)."]}